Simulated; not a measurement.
{"formula": "Pt2AgZn6", "space_group": "C2/m", "property": "optical response and colour of a metal", "method": {"name": "r²SCAN", "program": "dft", "known_error": "In our tests on 21 metals, its reflectance near 633 nm missed the measured one by 4 percentage points in the median, but by 19 to 28 in copper, TiN and AuAl₂, and in an earlier test by 38 in VN."}, "notes": ["The spectrum is that of independent particles, without local fields or spin–orbit coupling. The free electrons' damping isn't calculated, but taken as 0.1 eV. The transitions between bands are smeared by 0.1 eV, and their lifetimes, which would smooth peaks and dips, are left out.", "A reflectance is a flat surface's at normal incidence, and the colour is that of its mirror reflection in daylight. They and ε are means over polarisations. The film is free-standing and has that mean ε, and the sunlight is AM1.5G. The sphere is far smaller than the wavelength, and a value for a range is a mean over photon energy.", "The lowest plasmon is taken as the first energy at which ε₁ rises through zero with an ε₂ under 2, or under 5 if that zero is sharp. The strongest peak of energy loss can lie far higher. Over 8 eV ε₁ often grazes zero, so the plasmon can be many eV wide, and another zero could have counted. Its energy hasn't been tested against measurement."], "values": {"unscreened_plasma_energy_of_free_electrons_eV": 6.79, "least_unscreened_plasma_energy_over_polarisations_eV": 6.26, "polarisation_of_plasmon_and_onset": "in the direction in which the crystal conducts best", "lowest_plasmon_eV": 12.39, "interband_onset_eV": null, "reflectance_percent": {"450 nm": 57, "550 nm": 63, "633 nm": 68, "650 nm": 69}, "permittivity_at_633_nm": {"ε1": -12, "ε2": 16}, "interband_ε2": {"0.5 eV": 64, "0.75 eV": 53, "1 eV": 38, "1.25 eV": 26, "1.5 eV": 20, "2 eV": 15, "3 eV": 9.5, "5 eV": 6.3}, "plasmonic_quality_−ε1/ε2_at_633_nm": 0.75, "colour_CIELAB": {"L*": 84, "a*": 1, "b*": 6, "C*": 6}, "sunlight_absorbed_by_an_opaque_piece_percent": 28, "daylight_through_a_10_nm_film_percent": 28, "width_of_hyperbolic_range_eV": 0.0, "absorption_of_a_small_sphere_in_water_um2_per_um3": {"400 to 700 nm": 20, "700 to 1350 nm": 3.4}, "mean_interband_ε2_from_800_to_2500_nm": 39}, "structure": {"cell": {"a": 8.545, "b": 3.864, "c": 8.176, "beta": 106.68}, "sites": [["Pt", "4i", 0.3193, 0, 0.7644], ["Ag", "2a", 0, 0, 0], ["Zn", "4i", 0.0062, 0, 0.3333], ["Zn", "4i", 0.3353, 0, 0.4425], ["Zn", "4i", 0.3366, 0, 0.112]], "relaxed_in": "r²SCAN", "starting_structure": "a calculated one from the Alexandria database"}, "ground_state": {"method": "r²SCAN", "program": "dft", "energy_above_hull_meV_per_atom": 56, "magnetic_order": "none"}, "notes_on_the_results": {"notes": ["The free electrons' plasma energy is 6.79 eV (7.7 at 22° from a, 6.4 at 39° from c and 6.3 along b). The plasmon is given for light polarised in the direction in which the crystal conducts best. With the transitions between bands, the lowest plasmon lies at 12.39 eV, where that polarisation's ε₁ rises through zero and ε₂, with the free electrons' part, is 1.8.", "For light polarised in the direction in which the crystal conducts best, the ε₂ of the transitions between bands is already over 1 at 0.3 eV, the lowest energy that is looked at, so no onset is given. A clear window, in which it stays under 1 just above the plasmon, is looked for only where the plasmon lies under 5 eV.", "At 633 nm, depending on the polarisation, the reflectance runs from 64 to 73%, a contrast of 9 points.", "The absorption of a small sphere of it in water has no strong, clear peak between 0.5 and 5 eV, but rises to 84 μm² per μm³ by 5 eV. The sphere's plasmon needs ε₁ near −3.5 and a small ε₂."]}, "run_times": {"this_property": ["r²SCAN single point with independent-particle optics (9 atoms, 576 k-points, 144-point k-mesh for the optics, 116 bands, k·p interpolation between the k-points): 41 s on 16 vCPUs (AMD EPYC)."]}}